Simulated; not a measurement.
{"formula": "CuTaSe3", "space_group": "Pnma", "property": "orbital make-up of the electronic states", "method": {"name": "r²SCAN, with Löwdin's projections of the states", "program": "our DFT code", "known_error": "In our tests on 61 crystals, our DFT code and VASP agreed within 0.05 eV on a centre and 1 point on a share nine times in ten, but another choice of orbitals often changes a share by 10 to 60% of itself, and typically moves a centre by 0.1 eV, or by 0.3 for an early metal's d and 0.7 for a metal's p."}, "notes": ["Our DFT code projects the states on free atoms' orbitals, made orthogonal by Löwdin's method, and our own script averages over energy, so counts and shares are approximate.", "A shell's centre is the mean energy of the middle 80% of its filled states, over all its element's atoms, and its marks are the means around their 10% and 90% points. Its count includes its share of the bonds, so a formally empty shell has one too.", "Energies are from the valence-band top, and states are counted down to −12 eV, or −17 for Ta 5d and Se 4p. A shell may have gaps between its marks, so its centre is a mean and needn't be a level. Weight in a distant band can pull a mark far out, and the centre too.", "The shares of the highest filled and the lowest empty state are means over any states that are degenerate with them. Those within 0.3 eV can differ, since a flatter band nearby can outweigh that state.", "The rest of the states lies in shells that aren't named, such as most elements' outer s, or in no orbital, as between the atoms. Most metals' empty p shells aren't projected on, so their neighbours' counts and shares take in part of that weight.", "These states are calculated without spin–orbit coupling, which would split Se 4p and Ta 5d.", "The remaining notes are on the crystal's structure and ground state.", "r²SCAN puts Cu's and Ag's filled d levels too high, so such a compound's gap is typically 0.6 to 1.1 eV too narrow, and can close."], "structure": {"cell": {"a": 9.983, "b": 3.644, "c": 12.354}, "sites": [["Cu", "4c", 0.2254, 0.25, 0.2188], ["Ta", "4c", 0.3919, 0.25, 0.8674], ["Se", "4c", 0.282, 0.25, 0.4045], ["Se", "4c", 0.4181, 0.25, 0.0984], ["Se", "4c", 0.4197, 0.25, 0.673]], "relaxed_in": "r²SCAN", "starting_structure": "a calculated one from the Alexandria database"}, "values": {"filled_shells": {"Cu 3d": {"electrons_per_atom": 9.6, "centre_eV": -2.65, "lower_mark_eV": -4.0, "upper_mark_eV": -1.2}, "Ta 5d": {"electrons_per_atom": 3.7, "centre_eV": null, "lower_mark_eV": null, "upper_mark_eV": -1.0}, "Se 4p": {"electrons_per_atom": 4.5, "centre_eV": -3.19, "lower_mark_eV": -5.3, "upper_mark_eV": -0.9}}, "shares_within_0.3_eV_of_the_valence_band_top_percent": {"Se 4p": 62, "Cu 3d": 21, "Ta 5d": 14, "the rest": 3}, "shares_within_0.3_eV_of_the_conduction_band_bottom_percent": {"Ta 5d": 61, "Se 4p": 26, "Cu 3d": 6, "the rest": 7}, "shares_of_the_highest_filled_state_percent": {"Se 4p": 69, "Cu 3d": 17, "Ta 5d": 11, "the rest": 3}, "shares_of_the_lowest_empty_state_percent": {"Ta 5d": 63, "Se 4p": 24, "Cu 3d": 5, "the rest": 8}}, "ground_state": {"method": "r²SCAN", "program": "our DFT code", "energy_above_hull_meV_per_atom": 0, "magnetic_order": "none"}, "notes_on_the_results": {"notes": ["Part of Ta 5d lies far down, among the s bands, which pull its lower mark down to −8.9 eV, and can pull its centre too, which comes out at −3.39 eV, so neither is given as a value."]}, "run_times": {"this_property": ["Our DFT code, r²SCAN single point with density of states (20 atoms, 72 k-points, 450-point k-mesh for the density of states): 54 s on 16 vCPUs (AMD EPYC)."]}}